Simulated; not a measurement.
{"formula": "Sr2BiV3O11", "space_group": "P-1", "property": "point defect", "of": {"defect": "Sm on Bi's site"}, "method": {"name": "r²SCAN supercell at one k-point, searched from several starting structures in PBEsol, corrected for its size, and set against HSE06's band edges, with the 4f electrons of Sm held in the core, as many as Sm³⁺ has", "program": "VASP 6.6.1, with our DFT code for the band edges and the permittivity, and pydefect 0.10.1 for the correction", "known_error": "This sort of defect wasn't checked systematically, but donors' levels deeper than 0.1 eV were 0.4 eV from measured ones on average, and anion vacancies' 0.6 eV; any level at which the 4f shell of Sm gains or loses an electron is missing, and so is any charge that needs one; formation energies were 0.5 eV off for Schottky and Frenkel pairs, nearly all in halides, and a like calculation of neutral oxygen vacancies was 0.8 eV off."}, "notes": ["Charges from +2 to −2 were calculated, in a supercell of 68 atoms whose images lie 9.7 Å apart. There, at one mean-value k-point, away from Γ, VASP relaxed 16 defect structures with PBEsol, and then, with r²SCAN, the best at each charge that the defect held. A relaxation stops, often at its first step in the second functional, once it is predicted to gain under 4 meV more in the first or 8 meV in the second, and that gain is counted. One that runs out of steps may have up to 50 meV left. The size correction (after Kumagai and Oba) uses a static permittivity of 12.8 to 20.0 by axis.", "The band edges are HSE06's, by our DFT code, 4.0 eV apart. Aligned by the mean electrostatic potential, HSE06's valence-band top lies 0.52 eV below r²SCAN's, and its conduction-band bottom 0.50 eV above r²SCAN's, whose gap is 3.03 eV with the supercell's settings. These values leave out spin–orbit coupling, which narrows the ground state's gap by 0.09 eV. Unless it is said below, a deep level stays put while those edges move, so its depth changes by that edge's shift.", "The 4f electrons of Sm are held in the core, so any band edge, level or trapping that they would bring is left out.", "An electron that might trap itself beside it wasn't sought. This Sm has no valence electron left to give once the defect's charge is 0, so at +2 the further holes are on the host's atoms. Only the nearest neighbours are listed, so longer bonds may be left out."], "caution": "Some of these results are doubtful; see the notes after them.", "structure": {"cell": {"a": 6.984, "b": 7.009, "c": 10.225, "alpha": 98.87, "beta": 95.76, "gamma": 92.54}, "sites": [["Sr", "2i", 0.147, 0.2543, 0.4761], ["Sr", "2i", 0.1583, 0.6079, 0.8646], ["Bi", "2i", 0.3468, 0.076, 0.1406], ["V", "2i", 0.1392, 0.1114, 0.8351], ["V", "2i", 0.3423, 0.7634, 0.5391], ["V", "2i", 0.3683, 0.5769, 0.237], ["O", "2i", 0.0451, 0.0578, 0.2327], ["O", "2i", 0.084, 0.2584, 0.9726], ["O", "2i", 0.1634, 0.4655, 0.2633], ["O", "2i", 0.1861, 0.9139, 0.489], ["O", "2i", 0.2002, 0.2576, 0.7301], ["O", "2i", 0.1998, 0.6041, 0.5986], ["O", "2i", 0.3276, 0.7493, 0.1375], ["O", "2i", 0.3285, 0.9719, 0.8927], ["O", "2i", 0.4686, 0.1264, 0.3506], ["O", "2i", 0.4734, 0.6596, 0.4055], ["O", "2i", 0.4926, 0.4026, 0.1561]], "relaxed_in": "r²SCAN", "starting_structure": "a calculated one from the Materials Project"}, "values": {"stable_charges": null, "transition_levels": null, "formation_energy_with_fermi_level_at_valence_band_top_eV": null, "formation_energy_with_fermi_level_in_mid_gap_eV": null}, "ground_state": {"method": "r²SCAN", "program": "our DFT code", "energy_above_hull_meV_per_atom": 0, "magnetic_order": "none"}, "notes_on_the_results": {"notes": ["The defect's levels aren't settled, since the search for a trapped hole found only one that has at most a quarter of its orbital on any one atom, and whose depth this method can't give. Such a carrier can still be a small polaron that one atom shares with its neighbours. By r²SCAN or r²SCAN+rVV10, with the self-interaction taken out, most that we examined had over two thirds of their orbital on seven atoms.", "What follows is what came out all the same, and none of it is settled. As the Fermi level rises through the gap, the defect's charge goes from +2 to 0. (+2/0) isn't settled: at a charge of +1, its electron might trap itself in so polar a crystal, and no distortion that would trap it was calculated. Whatever that state's energy, the charges +2 and 0 cross 0.78 eV above the valence-band top and 3.27 eV below the conduction-band bottom. The charge of 0 may not be stable at all, since the state at a charge of +1 may lie lower.", "At a charge of 0, it has 7 O at 2.26 to 2.54 Å, where Bi had 6 O at 2.20 to 2.52 Å. At a charge of +2, it has 7 O at 2.27 to 2.55 Å, where Bi had 6 O at 2.20 to 2.52 Å.", "Formation energy, not settled: 0.34 eV with the Fermi level in mid-gap (−1.22 eV at the valence-band top and 0.34 eV at the conduction-band bottom), under the conditions of growth that favour the defect most, with chemical potentials, counted from the elements at 0 K, of −9.33 eV for Sm and −2.37 eV for Bi, in equilibrium with solid Sr₂V₂O₇ from the Materials Project and solid SmVO₄ from the Materials Project. Where the energy is below zero, the defect would form until it had moved the Fermi level.", "These further numbers aren't settled. At a charge of +1 the search for a trapped hole found one that is bound by 0.57 eV, but only 22% of it lies on its leading atom. The distortion that traps the hole costs 0.76 eV, so that its light would peak at 2.72 eV. With a calculated band mass of 3.5 free-electron masses, a hydrogen-like model would bind the electron at a charge of +1 by roughly 0.67 eV, though it doesn't hold for so tight an orbit.", "The remaining notes are on the crystal's structure and ground state.", "Without spin–orbit coupling, a wide gap in r²SCAN of an oxide of Bi is typically within about 10% of the measured edge of absorption."]}, "run_times": {"this_property": ["Our DFT code, r²SCAN single point (34 atoms, 24 k-points): 10 s on 16 vCPUs (AMD EPYC).", "Our DFT code, HSE06 single point with band energies (34 atoms, 12 k-points, bands at 2 k-points): 3.6 min on 16 vCPUs (AMD EPYC).", "Our DFT code, r²SCAN single point with band energies (34 atoms, 40 k-points, bands at 4 k-points): 15 s on 16 vCPUs (AMD EPYC).", "Our DFT code, r²SCAN DFPT Γ-point phonons, permittivity and Born charges with their ground state (34 atoms, 24 k-points, further k-points of its own for the field's response): 2.3 min on 16 vCPUs (Intel Xeon).", "pydefect, finite-size charge corrections, 21 runs: 2 to 6 s each on 4 vCPUs (AMD EPYC), summing to 68 s.", "Its runs, timed or not, include those on the perfect crystal, and any on an element, but not those behind its hull of competing phases."]}}